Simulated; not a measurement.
{"formula": "C10H3Br2Cl2IN2", "space_group": "P1", "property": "effective masses", "method": {"name": "r²SCAN+rVV10 without spin–orbit coupling or phonons, as the bare bands' conductivity masses, averaged over each edge's carriers at 300 K", "program": "The DFT code and BoltzTraP2 26.3.1"}, "notes": ["A carrier's mass is the harmonic mean over directions.", "The distance to the next band is the least at one k-point, among the states within 0.1 eV of the edge.", "A density-of-states mass gives the effective density of states at 300 K, and can lie under the conductivity mass where a band isn't parabolic.", "Spin–orbit coupling on its heavy atoms can change the masses markedly.", "Values are capped at 50 mₑ. A heavier mass is only rough, and the interpolation's noise can make it far too light.", "Coordinates of k are in the reciprocal axes of the conventional cell.", "The remaining notes are on the crystal's structure and ground state.", "In a crystal of molecules, the gap in r²SCAN+rVV10 was typically 35 to 45% narrower than by G₀W₀ in our tests."], "caution": "Some of these results are doubtful; see the notes after them.", "structure": {"cell": {"a": 6.813, "b": 9.011, "c": 11.722, "alpha": 90.53, "beta": 101.25, "gamma": 111.47}, "sites": [["C", "1a", 0, 0, 0], ["C", "1a", 0.0023, 0.852, 0.965], ["C", "1a", 0.0549, 0.4723, 0.3301], ["C", "1a", 0.0562, 0.0569, 0.1252], ["C", "1a", 0.0834, 0.515, 0.4479], ["C", "1a", 0.2688, 0.1412, 0.1836], ["C", "1a", 0.2896, 0.6054, 0.5124], ["C", "1a", 0.3143, 0.1828, 0.3026], ["C", "1a", 0.334, 0.664, 0.6368], ["C", "1a", 0.3467, 0.8177, 0.6681], ["C", "1a", 0.3747, 0.5717, 0.7268], ["C", "1a", 0.4049, 0.8751, 0.7848], ["C", "1a", 0.4155, 0.5916, 0.3385], ["C", "1a", 0.4324, 0.6409, 0.842], ["C", "1a", 0.4613, 0.6443, 0.4559], ["C", "1a", 0.8911, 0.0332, 0.7966], ["C", "1a", 0.8953, 0.0221, 0.1891], ["C", "1a", 0.9386, 0.8028, 0.8455], ["C", "1a", 0.9403, 0.0896, 0.9133], ["C", "1a", 0.9585, 0.0726, 0.3075], ["H", "1a", 0.4176, 0.995, 0.8108], ["H", "1a", 0.4792, 0.2451, 0.3502], ["H", "1a", 0.6246, 0.7133, 0.5024], ["H", "1a", 0.7278, 0.9563, 0.1479], ["H", "1a", 0.8498, 0.1034, 0.728], ["H", "1a", 0.8951, 0.4058, 0.2775], ["N", "1a", 0.16, 0.1482, 0.364], ["N", "1a", 0.2197, 0.511, 0.276], ["N", "1a", 0.4492, 0.7881, 0.8696], ["N", "1a", 0.8888, 0.8908, 0.764], ["I", "1a", 0.0995, 0.7117, 0.0879], ["I", "1a", 0.3451, 0.3369, 0.6848], ["Br", "1a", 0.2846, 0.9504, 0.5537], ["Br", "1a", 0.4966, 0.1949, 0.1029], ["Br", "1a", 0.843, 0.4507, 0.5187], ["Br", "1a", 0.9246, 0.2881, 0.9517], ["Cl", "1a", 0.4888, 0.5356, 0.9571], ["Cl", "1a", 0.6262, 0.633, 0.2661], ["Cl", "1a", 0.7612, 0.0355, 0.3894], ["Cl", "1a", 0.9147, 0.6149, 0.7966]], "relaxed_in": "r²SCAN+rVV10", "starting_structure": "a measured one from the Crystallography Open Database"}, "values": {"electron_mass_mₑ": 13, "electron_masses_by_direction_mₑ": {"at 9° from the normal to the ab plane": 10, "at 13° from [1−10]": 13, "at 10° from [110]": 17}, "electron_density_of_states_mass_mₑ": 9.6, "effective_density_of_conduction_states_at_300_K_per_cm3": 7.5e+20, "conduction_bottom_at": "zone-boundary point k = (0, 0, 0.5)", "distance_to_the_next_conduction_band_eV": 0.03, "hole_mass_mₑ": 16, "hole_masses_by_direction_mₑ": {"at 2° from a": 8.7, "at 6° from the normal to the ac plane": 15, "normal to the ab plane": "over 50"}, "hole_density_of_states_mass_mₑ": 11, "effective_density_of_valence_states_at_300_K_per_cm3": 9.6e+20, "valence_top_at": "near k = (−0.44, 0.2, 0.02)", "distance_to_the_next_valence_band_eV": 0.18}, "ground_state": {"method": "r²SCAN+rVV10", "program": "dft", "energy_above_hull_meV_per_atom": 297, "magnetic_order": "none"}, "notes_on_the_results": {"notes": ["Holes, whose edge lies at a point near k = (−0.44, 0.2, 0.02): 8.73 mₑ at 2° from a, 14.7 at 6° from the normal to the ac plane and 190 normal to the ab plane, with a harmonic mean of 16.0. Their density-of-states mass, with all bands and valleys, is 11.3 mₑ. At the edge's own wavevector, the next band lies 0.40 eV lower. Among the states within 0.1 eV of the edge, that vertical distance falls to about 0.18 eV.", "HSE06 puts the valence top at zone-boundary point k = (0.5, −0.5, 0), so the holes' masses may differ from these."], "on_the_method": {"known_error": "We have no test on crystals of molecules or on bands as narrow as its electrons' and holes', whose masses depend strongly on the functional, and whose real carriers often hop as small polarons."}}, "run_times": {"this_property": ["r²SCAN+rVV10 single point with band energies, 6 runs (40 atoms, 18 k-points): from 22 s (bands at 14 k-points) to 2.3 min (bands at 320 k-points) on 16 vCPUs (Intel Xeon), summing to 8.2 min.", "BoltzTraP2, band interpolation and Boltzmann transport (40 atoms, 9 bands, 321 irreducible k-points): 5 s on 4 vCPUs (AMD EPYC).", "Together these used 2.2 vCPU-hours."]}}